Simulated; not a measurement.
{"formula": "Ca2AsBr", "space_group": "C2/c", "property": "electric field gradients and quadrupole couplings", "method": {"name": "r²SCAN+rVV10", "program": "dft", "known_error": "In our tests on 74 crystals, 83 quadrupole couplings of various elements lay typically 10% from the measured ones, and within 25% four times in five, though small ones can be far off."}, "notes": ["The gradients are for atoms at rest. Vzz is the tensor's principal value of largest size. A coupling is the size of eQVzz/h, for the isotope's tabulated quadrupole moment Q (Stone, IAEA, INDC(NDS)-0833, 2021). A site's number counts its element's sites in the structure's order.", "The remaining notes are on the crystal's structure and ground state.", "The gap in r²SCAN+rVV10 is typically 20 to 30% too narrow, by our tests."], "caution": "Some of these results are doubtful; see the notes after them.", "values": {"sites": {"Ca1": {"Vzz_1e21_V_per_m2": 1.69, "asymmetry": 0.18, "isotope": "43Ca", "quadrupole_coupling_size_MHz": 1.67, "highest_NQR_line_MHz": 0.357}, "Ca2": {"Vzz_1e21_V_per_m2": -4.54, "asymmetry": 0.82, "isotope": "43Ca", "quadrupole_coupling_size_MHz": 4.48, "highest_NQR_line_MHz": 0.891}, "As1": {"Vzz_1e21_V_per_m2": -1.49, "asymmetry": 0.64, "isotope": "75As", "quadrupole_coupling_size_MHz": 11.2, "highest_NQR_line_MHz": 5.98}, "As2": {"Vzz_1e21_V_per_m2": -2.51, "asymmetry": 0.94, "isotope": "75As", "quadrupole_coupling_size_MHz": 18.9, "highest_NQR_line_MHz": 10.7}, "Br1": {"Vzz_1e21_V_per_m2": 0.89, "asymmetry": 0.59, "Vzz_axis": "at 79° to its shortest bond (to Ca)", "isotope": "79Br", "quadrupole_coupling_size_MHz": 6.62, "highest_NQR_line_MHz": 3.49}, "Br2": {"Vzz_1e21_V_per_m2": -0.24, "asymmetry": 0.65, "Vzz_axis": "along b", "isotope": "79Br", "quadrupole_coupling_size_MHz": 1.79, "highest_NQR_line_MHz": 0.955}}}, "structure": {"cell": {"a": 8.496, "b": 16.811, "c": 7.428, "beta": 124.27}, "sites": [["Ca", "8f", 0.2055, 0.0632, 0.2176], ["Ca", "8f", 0.2331, 0.1882, 0.7175], ["As", "4e", 0, 0.194, 0.25], ["As", "4e", 0, 0.9316, 0.25], ["Br", "4e", 0, 0.4442, 0.25], ["Br", "4e", 0, 0.6801, 0.25]], "relaxed_in": "r²SCAN+rVV10", "starting_structure": "a guess, made by putting other elements into another crystal's structure, and relaxing or resizing it with learned potentials"}, "ground_state": {"method": "r²SCAN+rVV10", "program": "dft", "energy_above_hull_meV_per_atom": 0, "magnetic_order": "none"}, "notes_on_the_results": {"notes": ["By Löwdin's projections, Br1's p orbital along the axis of Vzz holds 1.84 electrons, and the two across it 1.82 each on average; Br2's p orbital along the axis of Vzz holds 1.82 electrons, and the two across it 1.82 each on average. These counts move charge from anions to cations, so they compare only between sites with like neighbours, and to about 0.03 electron. In our tests an imbalance of under 0.2 electron followed the gradient poorly.", "Where the asymmetry is near 1, Vzz's sign and axis say little."]}, "run_times": {"this_property": ["r²SCAN+rVV10 single point with electric field gradients (16 atoms, 96 k-points): 11 s on 16 vCPUs (Intel Xeon).", "r²SCAN+rVV10 single point (16 atoms, 96 k-points): 18 s on 16 vCPUs (Intel Xeon).", "Together these used 7.7 vCPU-minutes."]}}